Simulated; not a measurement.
{"what": "The least recoil energy that knocks O off a surface, as in sputtering and in the ion step of plasma atomic layer etching", "surface": "fluorinated α-Al₂O₃(0001), with 15.3 bridging F per nm²", "kick": "It's given to the O atom, 50° from the outward normal, towards one azimuth that was drawn at random from those with no atom straight ahead.", "series": "Other records change the material, its ending, the modifier, its coverage, the kicked atoms or the angle.", "method": "Born–Oppenheimer molecular dynamics in plane-wave PAW DFT, with r²SCAN in VASP, a cutoff of 400 eV and no dipole correction. It has Γ alone, Gaussian smearing of 0.08 eV, whose free energy it follows, and the PAW files Al, F and O.", "search": "The kicked atoms are given one common velocity, and the rest start still, at 0 K. Velocity Verlet moves them on VASP's forces, with no thermostat and a time step that keeps each move under about 0.1 Å. As bonds stretch, the electrons are solved again from spin-polarised starts, and a lower state is taken. A trial near the threshold then goes back to about where that state became the lower. The energy that it still gains is added to the outward motion of the kicked atoms and their ligands. A trial ends once the leading atom has turned back, or has come clear, with whatever it carries, by 2.5 Å more than the covalent radii's sum and at least 4 Å, or by 0.8 Å less once it's over the whole slab and pulled by under 0.2 eV/Å. One that does neither in 1.6 ps or 700 steps, or that nears the slab's next image, counts as not leaving. One that is clear counts as leaving if it has energy to spare. That is its kinetic energy along the normal, less the binding that remains and the numerical drift of the total energy, of which a hot molecule, or one with atoms that weren't kicked, is charged only its rise's share. The binding comes from the slab and the fragment calculated apart, each neutral and as it stands. Kicks are tried until one that takes it off and one that doesn't lie within 6%. That assumes that a stronger kick never does less, which can fail where the atom runs into others or can take them with it. Where that seemed likely, a weaker kick was tried too.", "limits": "This is one site and one direction, and counts only the first flight. What leaves is taken to be neutral, and the electrons stay in their lowest state that was found. Their total spin is free to change, which a real flight may be too quick for, and would then cost more. There are no vibrations, which would spread the threshold, and no spin–orbit coupling, which would lower it for a heavy open-shell atom. It isn't the ion energy at which sputtering begins, since an ion passes on only part of its energy, and that has to be turned outwards.", "check_against_measurements": "Three thresholds in r²SCAN were checked against electron-beam damage. A threshold's largest part is the energy to free an atom, which was checked by 24 elements' cohesive energies, without zero-point or spin–orbit terms. In r²SCAN those are a mean of 0.36 eV (6%) off, and the differences between elements 0.51 eV (25%), of which 94% have the right sign. The three thresholds meet the marks that were set beforehand, and those differences miss theirs, of 20%. Neither check has a surface of this sort, so it's unchecked.", "slab": "Al₄₂F₄₂O₄₂, over 137 Å². The slab was cut from the bulk crystal, with 4 Al–O₃–Al layers, of which the lowest is held. Each outer Al and its three O were replaced by three F. Its back has the same ending, which is held too. Its lattice is r²SCAN+rVV10's, from our DFT code. Its free atoms were relaxed in r²SCAN in VASP, to a largest force of 0.02 eV/Å.", "threshold_in_r²SCAN": {"eV": 26.9, "between_eV": [26.24, 27.55], "found": "as the middle of those two kicks, to within 2.4%", "the_O_leaves_just_above_it_as": "O", "ratio_to_the_frozen_removal_energy": 2.58}, "the_kicked_atoms": {"about": "In r²SCAN, before the kick. Bonds are judged by distance, up to 1.25 times the covalent radii's sum, but none is counted between a compound's cations, and only one for an H on a non-metal. Bader's charges scatter by about 0.1 e between like atoms.", "kicked_mass_Da": 16.0, "depth_of_the_O_under_the_highest_atom_Å": 2.07, "bonds_to_the_rest_Å": {"O–Al": [1.84, 1.88, 1.92, 2.0]}, "in_the_way": "Going straight, a kicked O would pass 1.82 Å from Al 101. They're 4.39 Å apart at rest, and their covalent radii sum to 1.87.", "Bader_charges_e": {"the_kicked_O": -1.66, "mean_of_the_atoms_that_hold_it": {"Al": 2.52}}, "the_slab's_gap_on_these_k_points_eV": 7.76}, "frozen_removal_energy": {"about": "The energy to take the kicked atoms far away with every atom frozen, theirs and the slab's, as single points on the r²SCAN structure. The slab and the free atoms are each neutral, and each the lowest that a few starting spins led to. The other methods start from r²SCAN's electronic states, and only rVV10 has long-range dispersion. Nothing relaxes, so it's more than a desorption energy.", "eV": {"r²SCAN": 10.41, "r²SCAN+rVV10": 10.53, "PBEsol": 10.42, "RPBE": 9.33, "HSE06": 9.94}, "the_methods": "agree that it costs energy", "spread_eV": 1.19, "spread_%_of_r²SCAN's": 11.5, "moments_in_r²SCAN_μB": {"free O": 2, "the slab that is left": 0.0}}, "trials_in_r²SCAN": [{"kick_eV": 23.14, "outcome": "the O turned back", "after_fs": 208, "steps_calculated": 108, "highest_rise_Å": 3.09, "gained_by_changes_of_spin_state_eV": 0.01, "drift_of_the_total_energy_%_of_the_kick": 0.3}, {"kick_eV": 26.24, "outcome": "the O turned back", "after_fs": 129, "steps_calculated": 79, "highest_rise_Å": 3.07, "gained_by_changes_of_spin_state_eV": 0.11, "drift_of_the_total_energy_%_of_the_kick": 0.2}, {"kick_eV": 27.55, "outcome": "O leaves", "after_fs": 87, "steps_calculated": 90, "highest_rise_Å": 5.28, "kinetic_energy_along_the_normal_eV": 1.97, "binding_that_remains_eV": 0.06, "spare_eV": 1.84, "gained_by_changes_of_spin_state_eV": 0.74, "drift_of_the_total_energy_%_of_the_kick": 0.3}, {"kick_eV": 28.93, "outcome": "O leaves", "after_fs": 85, "steps_calculated": 90, "highest_rise_Å": 5.48, "kinetic_energy_along_the_normal_eV": 2.53, "binding_that_remains_eV": 0.03, "spare_eV": 2.35, "drift_of_the_total_energy_%_of_the_kick": 0.5}], "least_energy_of_a_particle_that_could_give_the_kick": {"about": "By the kinematics of one elastic head-on collision, from the r²SCAN threshold. They hold only for one direct hit from behind the atom, as by an electron that has crossed a thin foil, and aren't thresholds for a plasma's ions.", "an_ion_eV": {"He": 42.0, "Ne": 27.3, "Ar": 32.9, "Kr": 49.9, "Xe": 69.4}, "an_electron_keV": 168.0}, "tests_of_the_method": {"The frozen removal energy in r²SCAN on a shifted 2×2 mesh": {"eV": 10.43, "difference_eV": 0.02, "difference_%": 0.2}}, "structure": {"about": "In Å, with atoms counted from 0.", "cell": [[12.576, 0.0, 0.0], [-6.288, 10.891, 0.0], [0.0, 0.0, 20.3]], "symbols": ["F", "F", "F", "F", "F", "F", "F", "F", "F", "F", "F", "F", "F", "F", "F", "F", "F", "F", "F", "F", "F", "Al", "Al", "Al", "Al", "Al", "Al", "Al", "Al", "Al", "Al", "Al", "Al", "Al", "Al", "O", "O", "O", "O", "O", "O", "O", "O", "O", "O", "O", "O", "O", "O", "O", "O", "O", "O", "O", "O", "O", "Al", "Al", "Al", "Al", "Al", "Al", "Al", "Al", "Al", "Al", "Al", "Al", "Al", "Al", "O", "O", "O", "O", "O", "O", "O", "O", "O", "O", "O", "O", "O", "O", "O", "O", "O", "O", "O", "O", "O", "Al", "Al", "Al", "Al", "Al", "Al", "Al", "Al", "Al", "Al", "Al", "Al", "Al", "Al", "F", "F", "F", "F", "F", "F", "F", "F", "F", "F", "F", "F", "F", "F", "F", "F", "F", "F", "F", "F", "F"], "positions": [[10.91, 0.64, 2.0], [2.077, 10.684, 2.0], [-0.618, 2.905, 2.0], [9.472, 2.679, 2.0], [0.489, 5.791, 2.0], [-2.563, 5.307, 2.0], [4.082, 8.903, 2.0], [4.981, 4.235, 2.0], [-1.516, 7.573, 2.0], [-4.002, 7.347, 2.0], [5.521, 6.863, 2.0], [2.975, 6.017, 2.0], [6.568, 9.129, 2.0], [-0.409, 10.459, 2.0], [1.928, 3.751, 2.0], [-3.462, 9.975, 2.0], [7.466, 4.461, 2.0], [6.419, 2.195, 2.001], [1.03, 8.419, 2.001], [3.873, 1.349, 2.001], [1.388, 1.123, 2.001], [3.594, 10.373, 2.824], [4.492, 5.705, 2.824], [0.001, 7.261, 2.824], [-4.49, 8.817, 2.824], [8.984, 4.149, 2.824], [5.391, 1.038, 2.824], [0.899, 2.593, 2.824], [10.78, 2.075, 3.151], [-2.694, 6.742, 3.152], [5.39, 8.298, 3.151], [1.798, 5.186, 3.152], [0.899, 9.854, 3.152], [2.696, 0.519, 3.151], [6.289, 3.631, 3.152], [4.215, 7.147, 4.065], [2.286, 2.112, 4.066], [7.873, 3.188, 4.066], [6.975, 7.856, 4.065], [9.605, 0.924, 4.065], [4.28, 0.077, 4.066], [-0.212, 1.632, 4.065], [-4.767, 10.259, 4.066], [-1.11, 6.3, 4.065], [2.483, 9.412, 4.065], [0.622, 4.035, 4.066], [-0.276, 8.703, 4.065], [5.114, 2.48, 4.065], [10.371, 3.668, 4.065], [4.981, 9.891, 4.065], [5.879, 5.224, 4.065], [6.778, 0.556, 4.066], [-3.103, 8.335, 4.065], [1.388, 6.78, 4.065], [8.707, 5.591, 4.065], [3.382, 4.744, 4.066], [8.085, 1.556, 4.882], [-0.898, 4.668, 4.882], [2.695, 7.779, 4.882], [3.594, 3.112, 4.882], [-1.796, 9.335, 4.882], [0.001, 0.0, 4.882], [7.187, 6.224, 4.882], [8.983, 4.149, 5.424], [0.001, 7.261, 5.425], [5.39, 1.038, 5.424], [0.899, 2.594, 5.424], [4.492, 5.705, 5.424], [3.594, 10.372, 5.424], [-4.491, 8.817, 5.424], [0.214, 5.628, 6.242], [-2.285, 5.15, 6.242], [1.112, 0.961, 6.242], [6.565, 9.448, 6.242], [2.972, 6.336, 6.242], [9.197, 2.517, 6.242], [-1.52, 7.892, 6.242], [5.799, 6.706, 6.242], [11.189, 0.483, 6.242], [-0.684, 10.296, 6.242], [3.87, 1.669, 6.242], [-0.622, 3.225, 6.242], [3.807, 8.74, 6.242], [1.308, 8.262, 6.242], [6.697, 2.039, 6.242], [2.206, 3.594, 6.242], [8.361, 0.113, 6.242], [-3.184, 9.818, 6.242], [4.706, 4.073, 6.242], [7.463, 4.781, 6.242], [8.299, 7.184, 6.242], [10.78, 2.075, 7.163], [1.797, 5.187, 7.163], [-2.694, 6.742, 7.163], [2.696, 0.519, 7.163], [5.391, 8.298, 7.164], [0.899, 9.854, 7.164], [6.289, 3.631, 7.163], [3.594, 3.112, 7.476], [-0.897, 4.668, 7.476], [2.695, 7.78, 7.476], [-1.796, 9.335, 7.476], [8.085, 1.556, 7.476], [0.001, 0.0, 7.475], [7.187, 6.223, 7.476], [3.107, 4.581, 8.311], [-1.926, 3.512, 8.31], [0.618, 4.355, 8.311], [-2.825, 8.179, 8.31], [2.565, 1.956, 8.31], [1.667, 6.624, 8.311], [-1.384, 6.137, 8.31], [-4.772, 10.578, 8.311], [9.601, 1.243, 8.31], [4.211, 7.467, 8.311], [5.26, 9.735, 8.31], [-0.281, 9.022, 8.311], [7.057, 0.4, 8.311], [-2.283, 10.804, 8.311], [-0.486, 1.469, 8.311], [2.209, 9.248, 8.311], [6.7, 7.692, 8.311], [5.109, 2.799, 8.311], [7.598, 3.025, 8.311], [8.702, 5.911, 8.31], [6.158, 5.068, 8.311]], "held_atoms": [0, 1, 2, 3, 4, 5, 6, 7, 8, 9, 10, 11, 12, 13, 14, 15, 16, 17, 18, 19, 20, 21, 22, 23, 24, 25, 26, 27], "kicked_atoms": [70], "direction_of_the_kick": [-0.443, 0.625, 0.643], "moves_of_over_0.2_Å_by_the_end_of_the_trial_at_27.55_eV": {"Al 57": [0.08, 0.06, 0.27], "Al 64": [0.03, -0.2, 0.26], "O 70": [-1.9, 3.66, 5.28], "O 71": [-0.15, 0.02, 0.5], "O 75": [0.2, 0.12, -0.16], "O 76": [0.23, -0.3, 0.99], "O 90": [-0.25, 0.03, -0.12], "Al 91": [0.17, -0.07, -0.2], "Al 93": [-0.35, 0.17, -0.08], "Al 96": [-0.08, 0.3, 0.3], "Al 99": [-0.4, -0.02, 0.71], "Al 101": [-0.02, 0.06, 0.23], "Al 102": [0.24, 0.35, -0.01], "Al 104": [-0.23, -0.02, 0.0], "F 106": [-0.09, -0.33, -0.01], "F 107": [-0.22, 0.26, 0.13], "F 108": [-0.5, 0.26, -0.16], "F 111": [-0.29, -0.89, 1.65], "F 113": [0.21, -0.08, -0.24], "F 116": [-0.21, 0.53, 0.23], "F 117": [0.24, 0.42, 0.03], "F 118": [-0.22, 0.08, 0.0], "F 120": [0.04, 0.22, -0.01], "F 123": [0.14, 0.37, -0.09], "F 124": [-0.27, 0.05, 0.1], "F 125": [-0.21, 0.01, 0.01]}}, "run_times": ["r²SCAN relaxation in VASP (126 atoms): 277 s on 32 vCPUs (AMD EPYC).", "single point in VASP (r²SCAN), 6 runs (125 to 126 atoms): 96 to 477 s each on 32 vCPUs (AMD EPYC, Intel Xeon).", "single points of a free atom or molecule in VASP, in several spin states (r²SCAN) (1 atoms): 37 s on 16 vCPUs (AMD EPYC).", "a leg of a r²SCAN trajectory in VASP, 11 runs (126 atoms): 216 to 4,885 s each on 32 vCPUs (AMD EPYC, Intel Xeon).", "single points in VASP (r²SCAN, r²SCAN+rVV10, PBEsol, RPBE), 2 runs (125 to 126 atoms): 156 to 269 s each on 32 vCPUs (AMD EPYC).", "single points of a free atom or molecule in VASP, in several spin states (r²SCAN, r²SCAN+rVV10, PBEsol, RPBE) (1 atoms): 45 s on 16 vCPUs (AMD EPYC).", "r²SCAN single point in VASP, with Bader's charges by critic2 (126 atoms): 146 s on 32 vCPUs (AMD EPYC).", "single points in VASP (r²SCAN, HSE06), 2 runs (125 to 126 atoms): 873 to 1,139 s each on 32 vCPUs (AMD EPYC).", "single points of a free atom or molecule in VASP, in several spin states (r²SCAN, HSE06) (1 atoms): 55 s on 16 vCPUs (AMD EPYC)."]}